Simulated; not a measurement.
{"formula": "La4IrIn3", "space_group": "P4/mmm", "property": "magnetic moments under pressure", "method": {"name": "r²SCAN, from cells of slightly less and more volume with the shape and atoms relaxed, at 0 K", "program": "dft", "known_error": "In our tests of r²SCAN on three strongly magnetic metals, the net moment's fall with pressure was within 12% of the measured one in two of them, but three times too small in YFe₂, and in 29 crystals whose d ln m/d ln V was 1 or more, another meta-GGA found no magnetic order in half, and typically differed by a factor of two in the rest."}, "notes": ["The values leave out spin–orbit coupling."], "caution": "The crystal's structure or ground state is in some doubt; see the notes after the results.", "structure": {"cell": {"a": 3.627, "c": 17.508}, "sites": [["La", "2g", 0, 0, 0.0985], ["La", "2g", 0, 0, 0.368], ["Ir", "1c", 0.5, 0.5, 0], ["In", "1d", 0.5, 0.5, 0.5], ["In", "2h", 0.5, 0.5, 0.2383]], "relaxed_in": "r²SCAN", "starting_structure": "a guess, made by putting other elements into a known structure and scaling its cell"}, "values": {"log_moment_slope_with_log_volume": null, "hydrostatic_bulk_modulus_GPa": 53.7}, "ground_state": {"method": "r²SCAN", "program": "dft", "energy_above_hull_meV_per_atom": 67, "magnetic_order": "ferromagnetic", "kind_of_order_is_decided_in_this_method": false}, "notes_on_the_results": {"notes": ["With 2% less and more volume (steps of 0.02 in ln V), and the shape and atoms relaxed, in the same magnetic order, the pressure changes by +1.13 and −1.02 GPa, which is a bulk modulus of 53.7 GPa. Each 1% of volume changes a by 0.47% and c by 0.07%.", "The moments are too weak for a slope, at 0.027 μB per atom. From the squeezed cell to the stretched one, the integral of the spin density's size is 0.000, 0.027 and 0.067 μB per atom.", "The remaining notes are on the crystal's structure and ground state.", "The magnetic order is undecided, since the lowest states are too close to rank with confidence. DFT often gives a metal weak moments that the real one lacks, so this one's may not be real."]}, "run_times": {"this_property": ["r²SCAN relaxation in a fixed cell, 9 runs (8 atoms, 392 k-points, spin-polarised): from 29 s (2 steps) to 1.8 min (3 steps) on 16 vCPUs, summing to 9.2 min."]}}